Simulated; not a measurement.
{"material": "CaTiO₃/Sr₀.₅Pb₀.₅TiO₃ on NaTaO₃(001)", "family": "junctions of perovskite oxides", "design": {"substrate": "NaTaO3", "face": "001", "first": "CaTiO3", "second": "Sr0.5Pb0.5TiO3"}, "junction": "CaTiO₃/Sr₀.₅Pb₀.₅TiO₃ on NaTaO₃(001)", "structure": "perovskite", "substrate": "NaTaO₃", "face": "(001)", "method": {"program": "dft", "version": "0.2.0 for most permittivities and relaxations of superlattices", "settings": "PAW at 520 eV. Each layer is relaxed in r²SCAN as a strained bulk crystal. Its band edges are those of a dielectric-dependent hybrid, which is PBE0 with its share of exact exchange set once to the inverse of the layer's electronic permittivity in r²SCAN. r²SCAN adds the shifts from a finer k-mesh and from spin–orbit coupling. The potentials at the atoms of an r²SCAN superlattice line up the two layers, whose middles are held while the interfaces relax, and the barriers are the mean of its two interfaces'."}, "check_against_measurements": {"summary": "The barrier for holes was compared with five measured junctions (Schafranek et al., 2011; Treske et al., 2015; Baniecki et al., 2017; Kim et al., 2019; Hoffmann et al., 2026), which are too few for a verdict. Two of the five are photoemission values that their authors think 0.3 and 0.4 eV too small, and two more junctions were left out since laboratories disagree. Its mean error was 0.58 eV in a value, more than the measured values' mean size of 0.34 eV, and 0.43 eV in a change between two junctions, which beats predicting no change (0.73 eV) only through one of the five. Two barriers calculated as 1.1 eV were measured as 0.16 and 0.30 eV, and one calculated as −0.54 eV as 0.15 eV. HSE06, which hadn't been chosen beforehand, did better on the same five, with 0.37 eV in a value and 0.16 eV in a change. The barrier for electrons did worse than predicting no change, with a mean error of 1.2 eV on six junctions, whose values were derived from valence offsets and gaps, or from tunnelling fits that their authors call underestimates (Kim et al., 2017 and 2019; Cho et al., 2021). Alloys and the gaps are unchecked.", "properties": {"barrier for holes": {"bar": "missed, with too few cases, an error in a change of 0.43 eV, against a bar of 0.35 and 0.73 for predicting no change, and an error in a value of 0.58 eV, against a bar of 0.17", "least_change_taken_as_resolved": "0.75 eV"}}, "failed": {"barrier for electrons": "an error in a change of 0.83 eV, against a bar of 0.13 and 0.27 for predicting no change"}}, "warnings": "An alloy is one small ordered cell, the interfaces are undoped, and the atoms don't vibrate. Whether a layer could be grown, or would relax its strain, separate or take another structure, is untested. Each bulk layer keeps a centre of inversion, so a ferroelectric is calculated unpolarised. The superlattice's free planes can polarise. In five junctions with a titanate, barring their moves in the plane changed the r²SCAN line-up by up to 0.05 eV. Relaxed in the DFT code's r²SCAN, eleven alloys' lattice constants lay from 0.1% below to 0.8% above the interpolated ones, so an alloy's strains can be out by that much. Two B cations in equal amounts are in rock-salt order, whose gap may be far from a random alloy's. The layers share an AO plane at one interface and a BO₂ plane at the other, and the barriers are the mean of the two. Those planes leave no charge even where the cations' valences differ, so any electron gas is left out.", "definitions": "The barrier for electrons is the second layer's conduction edge less the first's, and that for holes is the first's valence edge less the second's. Of the four methods, the last is the result, and the only one that the check against measurements speaks of. The substrate only sets the lattice in the plane. Strain is positive under tension, against a lattice that in an alloy is interpolated linearly between calculated ones.", "barriers_from_the_first_layer_into_the_second_eV": {"r²SCAN": {"electrons": -0.142, "holes": -0.864}, "HSE06": {"electrons": -0.162, "holes": -1.142}, "dielectric-dependent hybrid": {"electrons": -0.233, "holes": -1.143}, "that hybrid with spin–orbit coupling": {"electrons": -0.256, "holes": -1.144}}, "calculated_alignment": "straddling (type I)", "layers": [{"material": "CaTiO₃", "is_an_ordered_model_of_an_alloy": false, "strains_along_the_cell_vectors_in_the_plane_percent": [1.65, 1.65], "principal_strains_in_the_plane_percent": [1.65, 1.65], "strain_along_the_growth_percent": -1.12, "mean_bonds_A": {"Ti–O": 1.97}, "mean_B_O_B_angles_degrees": {"in the plane": 156.0, "across the plane": 153.5}, "electronic_permittivity_r2scan": 5.67, "share_of_exact_exchange": 0.176, "orbitals_of_the_edges_r2scan": {"valence": {"O 2p": 0.993}, "conduction": {"O 2p": 0.024, "Ti 3d": 0.976}}, "gap_eV": {"r²SCAN": 2.731, "HSE06": 3.831, "dielectric-dependent hybrid": 3.88, "that hybrid with spin–orbit coupling": 3.868}, "structure_before_relaxing_A": {"symbols": ["O", "O", "O", "O", "O", "O", "O", "O", "O", "O", "O", "O", "Ti", "Ti", "Ti", "Ti", "Ca", "Ca", "Ca", "Ca"], "cell": [[5.49, 0.0, 0.0], [0.0, 5.49, 0.0], [0.0, 0.0, 7.563464]], "positions": [[1.23525, 1.50975, -0.189091], [3.98025, 1.23525, 0.189091], [1.50975, 4.25475, -0.189091], [4.25475, 3.98025, 0.189091], [0.274494, 0.0, 1.890866], [2.470506, 2.745, 1.890866], [1.23525, 1.50975, 3.970823], [3.98025, 1.23525, 3.592641], [1.50975, 4.25475, 3.970823], [4.25475, 3.98025, 3.592641], [-0.274494, 0.0, 5.672598], [3.019494, 2.745, 5.672598], [0.0, 0.0, 0.0], [2.745, 2.745, 0.0], [0.0, 0.0, 3.781732], [2.745, 2.745, 3.781732], [2.745, 0.0, 1.890866], [0.0, 2.745, 1.890866], [2.745, 0.0, 5.672598], [0.0, 2.745, 5.672598]]}, "structure_after_relaxing_A": {"symbols": ["O", "O", "O", "O", "O", "O", "O", "O", "O", "O", "O", "O", "Ti", "Ti", "Ti", "Ti", "Ca", "Ca", "Ca", "Ca"], "cell": [[5.49, 0.0, 0.0], [0.0, 5.49, 0.0], [0.0, 0.0, 7.552294]], "positions": [[1.180362, 1.566354, 7.242628], [3.925362, 1.178646, 0.309667], [1.564638, 4.311354, 7.242628], [4.309638, 3.923646, 0.309667], [0.432547, 0.102772, 1.888074], [2.312453, 2.847772, 1.888074], [1.180362, 1.566354, 4.085814], [3.925362, 1.178646, 3.466481], [1.564638, 4.311354, 4.085814], [4.309638, 3.923646, 3.466481], [5.057453, -0.102772, 5.664221], [3.177547, 2.642228, 5.664221], [0.0, 0.0, 0.0], [2.745, 2.745, 0.0], [-0.0, 0.0, 3.776147], [2.745, 2.745, 3.776147], [2.785856, -0.209453, 1.888074], [-0.040856, 2.535547, 1.888074], [2.704144, 0.209453, 5.664221], [0.040856, 2.954453, 5.664221]]}}, {"material": "Sr₀.₅Pb₀.₅TiO₃", "is_an_ordered_model_of_an_alloy": true, "strains_along_the_cell_vectors_in_the_plane_percent": [-0.97, -0.97], "principal_strains_in_the_plane_percent": [-0.97, -0.97], "strain_along_the_growth_percent": 0.96, "mean_bonds_A": {"Ti–O": 1.958}, "mean_B_O_B_angles_degrees": {"in the plane": 170.3, "across the plane": 179.8}, "electronic_permittivity_r2scan": 6.54, "share_of_exact_exchange": 0.153, "orbitals_of_the_edges_r2scan": {"valence": {"O 2p": 0.727, "Pb 6s": 0.271}, "conduction": {"O 2p": 0.007, "Ti 3d": 0.992}}, "gap_eV": {"r²SCAN": 1.725, "HSE06": 2.527, "dielectric-dependent hybrid": 2.503, "that hybrid with spin–orbit coupling": 2.468}, "structure_before_relaxing_A": {"symbols": ["O", "O", "O", "O", "O", "O", "O", "O", "O", "O", "O", "O", "Ti", "Ti", "Ti", "Ti", "Sr", "Pb", "Sr", "Pb"], "cell": [[5.49, 0.0, 0.0], [0.0, 5.49, 0.0], [0.0, 0.0, 7.886178]], "positions": [[1.23525, 1.50975, -0.197165], [3.98025, 1.23525, 0.197165], [1.50975, 4.25475, -0.197165], [4.25475, 3.98025, 0.197165], [0.274486, 0.0, 1.971545], [2.470514, 2.745, 1.971545], [1.50975, 1.23525, 4.140254], [4.25475, 1.50975, 3.745925], [1.23525, 3.98025, 4.140254], [3.98025, 4.25475, 3.745925], [-0.274486, 0.0, 5.914634], [3.019486, 2.745, 5.914634], [0.0, 0.0, 0.0], [2.745, 2.745, 0.0], [0.0, 0.0, 3.943089], [2.745, 2.745, 3.943089], [2.745, 0.0, 1.971545], [0.0, 2.745, 1.971545], [2.745, 0.0, 5.914634], [0.0, 2.745, 5.914634]]}, "structure_after_relaxing_A": {"symbols": ["O", "O", "O", "O", "O", "O", "O", "O", "O", "O", "O", "O", "Ti", "Ti", "Ti", "Ti", "Sr", "Pb", "Sr", "Pb"], "cell": [[5.49, 0.0, 0.0], [0.0, 5.49, 0.0], [0.0, -0.0009, 7.915248]], "positions": [[1.27034, 1.473784, 7.912689], [3.986605, 1.241592, 0.002213], [1.503395, 4.247508, 7.913035], [4.21966, 4.015316, 0.002559], [0.003117, -0.000225, 1.978812], [2.740914, 2.744775, 1.978812], [1.503395, 1.241142, 3.959837], [4.21966, 1.474234, 3.955065], [1.27034, 4.014866, 3.960183], [3.986605, 4.247958, 3.955411], [5.486883, -0.000675, 5.936436], [2.749086, 2.744325, 5.936436], [0.0, 0.0, 0.0], [2.745, 2.745, -0.0], [0.0, -0.00045, 3.957624], [2.745, 2.74455, 3.957624], [2.744922, -0.000225, 1.978812], [0.000635, 2.744775, 1.978812], [2.745078, -0.000675, 5.936436], [-0.000635, 2.744325, 5.936436]]}}], "superlattice": {"thicknesses_A": {"CaTiO₃": 20.8, "Sr₀.₅Pb₀.₅TiO₃": 25.7}, "atoms_held": [1, 3, 6, 8, 11, 14, 17, 20, 23, 26, 29, 31, 34, 36, 39, 42, 45, 48, 51, 53, 56, 59, 63, 66, 70, 73, 76, 79, 82, 85, 89, 92, 95, 98, 102, 105, 108, 111, 115, 118], "structure_before_relaxing_A": {"symbols": ["O", "O", "O", "O", "O", "O", "O", "O", "O", "O", "O", "O", "O", "O", "O", "O", "O", "O", "O", "O", "O", "O", "O", "O", "O", "O", "O", "O", "O", "O", "O", "O", "O", "Ti", "Ti", "Ti", "Ti", "Ti", "Ti", "Ti", "Ti", "Ti", "Ti", "Ti", "Ca", "Ca", "Ca", "Ca", "Ca", "Ca", "Ca", "Ca", "Ca", "Ca", "Ca", "O", "O", "O", "O", "O", "O", "O", "O", "O", "O", "O", "O", "O", "O", "O", "O", "O", "O", "O", "O", "O", "O", "O", "O", "O", "O", "O", "O", "O", "O", "O", "O", "O", "O", "O", "O", "O", "O", "O", "Ti", "Ti", "Ti", "Ti", "Ti", "Ti", "Ti", "Ti", "Ti", "Ti", "Ti", "Ti", "Ti", "Sr", "Sr", "Sr", "Pb", "Pb", "Pb", "Sr", "Sr", "Sr", "Sr", "Pb", "Pb", "Pb"], "cell": [[5.49, 0.0, 0.0], [0.0, 5.49, 0.0], [0.0, -0.002925, 46.493364]], "positions": [[1.180362, 1.563429, 46.183698], [1.180362, 1.566354, 7.242628], [1.180362, 1.566354, 14.794922], [3.925362, 1.178646, 7.861961], [3.925362, 1.178646, 15.414255], [1.564638, 4.308429, 46.183698], [1.564638, 4.311354, 7.242628], [1.564638, 4.311354, 14.794922], [4.309638, 3.923646, 7.861961], [4.309638, 3.923646, 15.414255], [0.432547, 0.102772, 1.888074], [0.432547, 0.102772, 9.440368], [0.432547, 0.102772, 16.992662], [2.312453, 2.847772, 1.888074], [2.312453, 2.847772, 9.440368], [2.312453, 2.847772, 16.992662], [1.180362, 1.566354, 4.085814], [1.180362, 1.566354, 11.638108], [1.180362, 1.566354, 19.190402], [3.925362, 1.178646, 3.466481], [3.925362, 1.178646, 11.018775], [3.925362, 1.178646, 18.571069], [1.564638, 4.311354, 4.085814], [1.564638, 4.311354, 11.638108], [1.564638, 4.311354, 19.190402], [4.309638, 3.923646, 3.466481], [4.309638, 3.923646, 11.018775], [4.309638, 3.923646, 18.571069], [5.057453, 5.387228, 5.664221], [5.057453, 5.387228, 13.216515], [3.177547, 2.642228, 5.664221], [3.177547, 2.642228, 13.216515], [3.177547, 2.642228, 20.768809], [0.0, 0.0, -0.0], [0.0, 0.0, 7.552294], [0.0, 0.0, 15.104588], [2.745, 2.745, 7.552294], [2.745, 2.745, 15.104588], [0.0, 0.0, 3.776147], [0.0, 0.0, 11.328441], [0.0, 0.0, 18.880735], [2.745, 2.745, 3.776147], [2.745, 2.745, 11.328441], [2.745, 2.745, 18.880735], [2.785856, 5.280547, 1.888074], [2.785856, 5.280547, 9.440368], [2.785856, 5.280547, 16.992662], [5.449144, 2.535547, 1.888074], [5.449144, 2.535547, 9.440368], [5.449144, 2.535547, 16.992662], [2.704144, 0.209453, 5.664221], [2.704144, 0.209453, 13.216515], [0.040856, 2.954453, 5.664221], [0.040856, 2.954453, 13.216515], [0.040856, 2.954453, 20.768809], [1.27034, 1.474459, 22.745062], [1.27034, 1.473559, 30.660309], [1.27034, 1.472659, 38.575558], [3.986605, 1.241367, 22.749833], [3.986605, 1.240467, 30.665082], [3.986605, 1.239567, 38.58033], [3.986605, 1.241592, 0.002213], [1.503395, 4.248183, 22.745408], [1.503395, 4.247283, 30.660656], [1.503395, 4.246383, 38.575903], [4.21966, 4.015091, 22.750179], [4.21966, 4.014191, 30.665428], [4.21966, 4.013291, 38.580676], [4.21966, 4.015316, 0.002559], [0.003117, -0.00045, 24.726432], [0.003117, -0.00135, 32.64168], [0.003117, -0.00225, 40.556928], [2.740914, 2.74455, 24.726432], [2.740914, 2.74365, 32.64168], [2.740914, 2.74275, 40.556928], [1.503395, 1.240917, 26.707458], [1.503395, 1.240017, 34.622705], [1.503395, 1.239117, 42.537954], [4.21966, 1.474009, 26.702685], [4.21966, 1.473109, 34.617934], [4.21966, 1.472209, 42.533182], [1.27034, 4.014641, 26.707804], [1.27034, 4.013741, 34.623052], [1.27034, 4.012841, 42.5383], [3.986605, 4.247733, 26.703031], [3.986605, 4.246833, 34.61828], [3.986605, 4.245933, 42.533528], [5.486883, 0.0, 20.768809], [5.486883, -0.0009, 28.684056], [5.486883, -0.0018, 36.599304], [5.486883, -0.0027, 44.514552], [2.749086, 2.7441, 28.684056], [2.749086, 2.7432, 36.599304], [2.749086, 2.7423, 44.514552], [0.0, -0.000225, 22.74762], [0.0, -0.001125, 30.662868], [0.0, -0.002025, 38.578116], [2.745, 2.744775, 22.74762], [2.745, 2.743875, 30.662868], [2.745, 2.742975, 38.578116], [2.745, 2.745, 0.0], [0.0, -0.000675, 26.705245], [0.0, -0.001575, 34.620492], [0.0, -0.002475, 42.53574], [2.745, 2.744325, 26.705245], [2.745, 2.743425, 34.620492], [2.745, 2.742525, 42.53574], [2.744922, -0.00045, 24.726432], [2.744922, -0.00135, 32.64168], [2.744922, -0.00225, 40.556928], [0.000635, 2.74455, 24.726432], [0.000635, 2.74365, 32.64168], [0.000635, 2.74275, 40.556928], [2.745078, 0.0, 20.768809], [2.745078, -0.0009, 28.684056], [2.745078, -0.0018, 36.599304], [2.745078, -0.0027, 44.514552], [5.489365, 2.7441, 28.684056], [5.489365, 2.7432, 36.599304], [5.489365, 2.7423, 44.514552]]}, "structure_after_relaxing_A": {"symbols": ["O", "O", "O", "O", "O", "O", "O", "O", "O", "O", "O", "O", "O", "O", "O", "O", "O", "O", "O", "O", "O", "O", "O", "O", "O", "O", "O", "O", "O", "O", "O", "O", "O", "Ti", "Ti", "Ti", "Ti", "Ti", "Ti", "Ti", "Ti", "Ti", "Ti", "Ti", "Ca", "Ca", "Ca", "Ca", "Ca", "Ca", "Ca", "Ca", "Ca", "Ca", "Ca", "O", "O", "O", "O", "O", "O", "O", "O", "O", "O", "O", "O", "O", "O", "O", "O", "O", "O", "O", "O", "O", "O", "O", "O", "O", "O", "O", "O", "O", "O", "O", "O", "O", "O", "O", "O", "O", "O", "O", "Ti", "Ti", "Ti", "Ti", "Ti", "Ti", "Ti", "Ti", "Ti", "Ti", "Ti", "Ti", "Ti", "Sr", "Sr", "Sr", "Pb", "Pb", "Pb", "Sr", "Sr", "Sr", "Sr", "Pb", "Pb", "Pb"], "cell": [[5.49, 0.0, 0.0], [0.0, 5.49, 0.0], [0.0, -0.002925, 46.493364]], "positions": [[1.19918, 1.557204, 46.329031], [1.180362, 1.566354, 7.242628], [1.156047, 1.547604, 14.780449], [3.925362, 1.178646, 7.861961], [3.912221, 1.139614, 15.401711], [1.561024, 4.31784, 46.326499], [1.564638, 4.311354, 7.242628], [1.580562, 4.296225, 14.806344], [4.309638, 3.923646, 7.861961], [4.308066, 3.887279, 15.423176], [0.383258, 0.08549, 1.893935], [0.432547, 0.102772, 9.440368], [0.409168, 0.136492, 16.995142], [2.359227, 2.828175, 1.895621], [2.312453, 2.847772, 9.440368], [2.323682, 2.80944, 16.98908], [1.145898, 1.55163, 4.081699], [1.180362, 1.566354, 11.638108], [1.139638, 1.619907, 19.189253], [3.906116, 1.121327, 3.479882], [3.925362, 1.178646, 11.018775], [3.894948, 1.205298, 18.625667], [1.600397, 4.297738, 4.081995], [1.564638, 4.311354, 11.638108], [1.524785, 4.312093, 19.068941], [4.331259, 3.864762, 3.477538], [4.309638, 3.923646, 11.018775], [4.283819, 3.972569, 18.610281], [5.0545, 5.367143, 5.666819], [5.057453, 5.387228, 13.216515], [3.180716, 2.623316, 5.667126], [3.177547, 2.642228, 13.216515], [3.066817, 2.758715, 20.805684], [0.047658, -0.124165, 0.007071], [0.0, 0.0, 7.552294], [-0.012557, 0.081532, 15.094363], [2.745, 2.745, 7.552294], [2.766242, 2.812626, 15.100455], [-0.025099, 0.080089, 3.789056], [0.0, 0.0, 11.328441], [0.005918, -0.076408, 18.86806], [2.773983, 2.826101, 3.78835], [2.745, 2.745, 11.328441], [2.687446, 2.666046, 18.880095], [2.76519, 5.288436, 1.857168], [2.785856, 5.280547, 9.440368], [2.768264, 5.279202, 17.004981], [5.475714, 2.534298, 1.854385], [5.449144, 2.535547, 9.440368], [5.445233, 2.550049, 17.04294], [2.698714, 0.232005, 5.658524], [2.704144, 0.209453, 13.216515], [0.047322, 2.976386, 5.65803], [0.040856, 2.954453, 13.216515], [-0.008372, 2.912888, 20.869228], [1.231551, 1.488634, 22.526487], [1.27034, 1.473559, 30.660309], [1.228407, 1.518885, 38.54373], [3.968123, 1.213979, 22.858984], [3.986605, 1.240467, 30.665082], [3.962152, 1.262513, 38.602498], [3.936583, 1.22294, 0.226465], [1.478877, 4.202589, 22.61736], [1.503395, 4.247283, 30.660656], [1.493285, 4.281008, 38.553606], [4.230631, 3.982676, 22.882675], [4.21966, 4.014191, 30.665428], [4.190935, 4.049807, 38.611409], [4.281533, 3.977441, 0.241929], [0.136011, -0.04027, 24.722232], [0.003117, -0.00135, 32.64168], [0.069708, 0.063608, 40.556283], [2.614058, 2.720242, 24.723999], [2.740914, 2.74365, 32.64168], [2.637265, 2.746836, 40.552846], [1.497174, 1.221385, 26.766966], [1.503395, 1.240017, 34.622705], [1.418232, 1.348671, 42.618798], [4.185429, 1.404304, 26.661053], [4.21966, 1.473109, 34.617934], [4.148983, 1.438108, 42.447508], [1.28381, 3.997179, 26.757281], [1.27034, 4.013741, 34.623052], [1.342433, 4.124948, 42.609279], [4.016849, 4.185263, 26.638601], [3.986605, 4.246833, 34.61828], [4.024468, 4.225752, 42.458316], [5.24756, -0.111736, 20.81621], [5.455704, -0.045944, 28.685405], [5.486883, -0.0018, 36.599304], [5.322646, 0.058461, 44.516614], [2.785409, 2.747161, 28.686102], [2.749086, 2.7432, 36.599304], [2.899807, 2.735154, 44.517995], [-0.026342, 0.103858, 22.73444], [0.0, -0.001125, 30.662868], [0.039017, -0.05021, 38.576406], [2.763278, 2.82297, 22.735901], [2.745, 2.743875, 30.662868], [2.772554, 2.703657, 38.582233], [2.726284, 2.640173, 0.012257], [0.026944, 0.074628, 26.703144], [0.0, -0.001575, 34.620492], [-0.004277, -0.080222, 42.538124], [2.743086, 2.79238, 26.69859], [2.745, 2.743425, 34.620492], [2.773727, 2.69422, 42.542915], [2.756092, 0.034791, 24.752476], [2.744922, -0.00135, 32.64168], [2.765132, -0.041314, 40.558307], [0.01968, 2.871308, 24.737103], [0.000635, 2.74365, 32.64168], [0.062676, 2.630758, 40.544869], [2.725044, 0.087203, 20.830389], [2.757402, 0.015629, 28.687731], [2.745078, -0.0018, 36.599304], [2.754467, -0.031322, 44.469632], [5.483251, 2.808777, 28.693128], [5.489365, 2.7432, 36.599304], [5.5043, 2.621326, 44.482103]]}}, "run_times": ["r²SCAN relaxation of a strained layer in the DFT code, 4 runs (20 atoms): 35 to 67 s each on 16 vCPUs (Intel Xeon).", "r²SCAN bands and permittivity of a strained layer in the DFT code, 2 runs (20 atoms): 92 to 224 s each on 16 vCPUs (Intel Xeon).", "r²SCAN, HSE06, dielectric-dependent hybrid and spin–orbit levels of a strained layer in the DFT code, 2 runs (20 atoms): 106 to 241 s each on 16 vCPUs (AMD EPYC, Intel Xeon).", "r²SCAN relaxation of the superlattice (120 atoms): 312 s on 16 vCPUs (Intel Xeon)."]}